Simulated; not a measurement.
{"step": "HCHO* → HCO* + H*", "face": "Pt(111)", "about": "Part of a network of reactions for the thermal atomic layer deposition of Pt on itself. The slab was cut from the crystal at rev-vdW-DF2's lattice (a = 3.954 Å), and is 6.8 Å thick, with its lowest 50% of atoms held. In rev-vdW-DF2's tests of this slab with Cl, CO and an adatom, a finer k-mesh than the energies' moved an energy of adsorption by up to 0.02 eV (1.5%), a wider cell (where the site was the same) by 0.03 eV (1.7%), and more held layers by 0.04 eV (2.7%), where the percentages are of those energies' mean size.", "method": "Plane-wave PAW DFT in our DFT code. rev-vdW-DF2 made the structures and vibrations, from starts that learned potentials proposed, and r²SCAN+rVV10, optB88-vdW and RPBE are single points on those structures. optB88-vdW is close kin to rev-vdW-DF2, so their agreement shows little, and RPBE has no dispersion, so it binds large fragments too weakly. A star marks what is adsorbed. Each fragment is alone in its cell on a clean face, where a film that grows is crowded and rough. Energies are electronic, with no zero-point energy unless they say so. The slab is Pt76, with its lowest 38 atoms held, in a cell of 1.29 nm² by 25 Å, with a dipole correction. Its k-mesh is 2×2 shifted for structures and 3×3 shifted for energies, which are extrapolated from a Gaussian smearing of 0.2 eV. Each energy had a search for lower electronic states. rev-vdW-DF2's also tested for a magnet, and the other methods have spin only where it found one. Wavenumbers are with the slab held still, so by the reduced mass the stretch of a bond to one of its atoms is too low, by up to about half where that atom is much the lighter. Reactants and products are each at their lowest found, and apart, from runs that aren't among those timed here. Free molecules and solids were relaxed in rev-vdW-DF2 too, in cells and meshes of their own, and each method has one cutoff for them and the slab. Atoms count as bonded within 1.22 times the sum of their covalent radii plus 0.1 Å, and hollows of different stacking aren't told apart.", "search": "The learned potential PET-MAD began 18 scans and 40 guesses with the bonds half made, and refined the lowest, which it also tried at 24 other places. Another learned potential climbed from 32 copies of the lowest tops. DFT tried 2 of the lowest paths, and a lower one may exist. Moves between sites and conformers are taken to be faster than the step. One calculator jumped between all these structures, which is the likely cause of any warning on its trajectory's energy.", "known_errors": ["Against 15 barriers of small molecules on Ru, Rh, Ir and NiAl, derived from measurements (three are those of functionals that match molecular beams, one of them RPBE), the mean absolute error was 0.41 eV (46% of the mean size) in rev-vdW-DF2, 0.50 (55%) in r²SCAN+rVV10, 0.35 (39%) in optB88-vdW and 0.16 (18%) in RPBE. On average rev-vdW-DF2 put the 7 from the gas 0.56 eV (77%) too low, the 5 splittings on the surface 0.29 eV (31%) too low and the 3 recombinations 0.28 eV (22%) too high. In rev-vdW-DF2, 29 differences between them of over 0.2 eV (0.87 on average) were 58% off, and 86% had the right sign. So rev-vdW-DF2 missed our pass mark (0.2 eV and 25%, with differences under 50% off and 85% right in sign). RPBE met it. Trends between faces are barely tested. No measured case had a halogen, a precursor or a large ligand, or was on Mo or a silicide.", "A random 162 steps were searched again on PET-MAD alone, about three times as hard and from another seed. In rev-vdW-DF2 its top was over 0.1 eV lower (about 14% of a typical barrier) in 24, and that much higher in 11. Only 10 of the lower ones were converged saddles that lead to the products, and those were at most 0.5 eV lower.", "As a test of the program alone, VASP made r²SCAN+rVV10 single points on the same structures for 1099 steps of smaller fragments without spin. Its barriers differed from our DFT code's by a mean 0.004 eV (0.6% of their mean size), and by at most 0.03."], "outcome": "The top is a saddle that was converged on DFT's forces, with a negative curvature along its mode. DFT relaxations from its two sides gave the structures before and after it. Those could stop at 0.05 eV/Å, so either may be a shelf and no true minimum.", "top_above_the_reactants_eV": {"rev-vdW-DF2": 0.16, "r²SCAN+rVV10": 0.19, "optB88-vdW": 0.2, "RPBE": 0.12, "range": "0.08 eV, 48% of their mean size (0.04 eV without RPBE)"}, "top_above_the_free_molecule_eV": {"rev-vdW-DF2": -0.55, "r²SCAN+rVV10": -0.85, "optB88-vdW": -0.46, "RPBE": 0.25, "range": "1.10 eV, 209% of their mean size (0.39 eV without RPBE)", "signs": "differ, but only by RPBE's"}, "reaction_energy_eV": {"rev-vdW-DF2": -0.7, "r²SCAN+rVV10": -0.68, "optB88-vdW": -0.68, "RPBE": -0.94, "range": "0.26 eV, 35% of their mean size (0.02 eV without RPBE)", "signs": "agree"}, "rates": {"about": "By transition-state theory, at kT/h over the highest in free energy of the top and the two sides, with no tunnelling, diffusion or count of equivalent paths. Where two fragments meet, a constant is per site, and is to be multiplied by both coverages. The adsorbate's atoms vibrate harmonically on a rigid slab, with imaginary modes and those under 50 cm⁻¹ raised to that, which understates the entropy of what is loosely bound.", "°C": [200, 300, 400], "forward": {"rev-vdW-DF2_zero_point_change_to_the_top_eV": -0.11, "rev-vdW-DF2_prefactor_over_the_top_at_300_°C_per_s": "4.9e+12", "log10_rate_constant_per_s": {"rev-vdW-DF2": [12.1, 12.2, 12.3], "r²SCAN+rVV10": [11.8, 12.0, 12.2], "optB88-vdW": [11.7, 11.9, 12.1], "RPBE": [12.5, 12.6, 12.6], "range": [0.8, 0.7, 0.5], "range_without_RPBE": [0.4, 0.3, 0.2]}}, "backward": {"rev-vdW-DF2_zero_point_change_to_the_top_eV": 0.07, "rev-vdW-DF2_prefactor_over_the_top_at_300_°C_per_s": "1.9e+11", "log10_rate_constant_per_s": {"rev-vdW-DF2": [1.3, 3.0, 4.2], "r²SCAN+rVV10": [1.3, 3.0, 4.2], "optB88-vdW": [1.2, 2.9, 4.1], "RPBE": [-0.8, 1.3, 2.7], "range": [2.1, 1.7, 1.5], "range_without_RPBE": [0.1, 0.1, 0.1]}}, "from_the_gas": {"about": "Of an ideal gas that is trapped at every collision, and then either leaves or takes this step, on 15 sites a nm².", "collisions_per_site_and_s_at_10_Pa": [15000.0, 13000.0, 12000.0], "log10_chance_per_collision": {"rev-vdW-DF2": [0.0, -0.1, -0.4], "r²SCAN+rVV10": [0.0, 0.0, 0.0], "optB88-vdW": [-0.1, -0.5, -0.9], "RPBE": [-7.0, -6.6, -6.2], "range": [7.0, 6.6, 6.2], "range_without_RPBE": [0.1, 0.5, 0.9]}}}, "in_rev-vdW-DF2": {"apart": {"HCHO*": "C to 1 Pt; O to 2 Pt", "HCO*": "C to 1 Pt", "H*": "H to 3 Pt"}, "along_the_path": {"before": {"eV_against_the_top_on_the_structures_mesh": -0.13, "parting_C1–H2_Å": 1.11, "bonded": "C to 1 Pt; O to 1 Pt"}, "top": {"eV_against_the_top_on_the_structures_mesh": 0.0, "parting_C1–H2_Å": 1.22, "bonded": "C to 1 Pt; H to 1 Pt; O to 1 Pt"}, "after": {"eV_against_the_top_on_the_structures_mesh": -0.73, "parting_C1–H2_Å": 2.91, "bonded": "C to 1 Pt; H to 1 Pt"}}, "at_the_top": {"bonds_to_the_slab_Å": {"C1–Pt(s)": [2.1], "H2–Pt(s)": [1.88], "O4–Pt(s)": [2.07]}, "own_bonds_Å": {"C1–H2": 1.22, "C1–H3": 1.11, "C1–O4": 1.31}, "bader_charge_e": -0.23, "bader_charges_e": {"C1": 0.59, "H2": 0.01, "H3": 0.1, "O4": -0.93}, "work_function_eV": {"clean": 5.95, "with_it": 5.72}, "d_band_centre_of_the_bonded_atoms_when_clean_eV": -2.18, "largest_move_of_a_slab_atom_Å": 0.14, "wavenumbers_cm-1": "88i 215 275 344 372 561 1014 1052 1172 1366 1669 2900", "structure_Å": "C1 0.00 0.00 1.88; H2 1.19 0.24 1.74; H3 -0.07 -0.70 2.73; O4 -0.69 1.11 2.00; Pt(s) -0.48 -1.05 0.13; Pt(s) 1.85 0.57 0.01; Pt(s) -0.91 1.80 0.06"}}, "notes": ["In RPBE the reactant lies above the free molecule at this structure, so that method's rates here mean little.", "No barrier was sought between the gas and its adsorbed state."], "run_times": ["a search for a fragment's poses with the learned potential PET-MAD (80 atoms): 131 s on 16 vCPUs (AMD EPYC).", "a search for a step's saddles with the learned potential PET-MAD (80 atoms): 883 s on 16 vCPUs (Intel Xeon).", "rev-vdW-DF2 search for a saddle and its ends in our DFT code, with the learned potential PET-MAD choosing the steps (80 atoms): 2,573 s on 16 vCPUs (Intel Xeon).", "rev-vdW-DF2 relaxation of a slab in our DFT code (76 atoms): 85 s on 16 vCPUs (Intel Xeon).", "rev-vdW-DF2 single point on a slab in our DFT code, with a search for lower electronic states, 3 runs (76 to 80 atoms): 26 to 482 s each on 16 vCPUs (AMD EPYC).", "r²SCAN+rVV10 single point on a slab in our DFT code, with a search for lower electronic states, 2 runs (76 to 80 atoms): 201 to 372 s each on 16 vCPUs (AMD EPYC, Intel Xeon).", "optB88-vdW single point on a slab in our DFT code, with a search for lower electronic states, 2 runs (76 to 80 atoms): 106 s each on 16 vCPUs (AMD EPYC).", "RPBE single point on a slab in our DFT code, with a search for lower electronic states, 2 runs (76 to 80 atoms): 68 to 88 s each on 16 vCPUs (AMD EPYC, Intel Xeon).", "searches for saddles and their ends with a learned potential, and not DFT (80 atoms): 7 s on one shared H100.", "rev-vdW-DF2 force constants of an adsorbate by finite differences in our DFT code (80 atoms): 1,983 s on 16 vCPUs (Intel Xeon)."]}